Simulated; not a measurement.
{"formula": "Mg2In2Se5", "space_group": "P-3m1", "property": "electronic permittivity and Born charges", "method": {"name": "HSE06 perturbation theory, with the ions held, on the structure from r²SCAN+rVV10", "program": "dft", "known_error": "In our tests of HSE06 on 19 crystals without moments, the electronic permittivity was typically 2% from the measured one, and at worst 35% too low."}, "notes": ["Those differ slightly, which adds to the error of any difference between the runs, and can by itself fail a check.", "The indices and the reflectance, at normal incidence, hold well below the gap and above the vibrations, and the polarisability is by Clausius and Mossotti's relation. A single permittivity is a mean over directions, and the single index and the reflectance follow from the mean electronic permittivity. The principal indices are listed lowest first, and the birefringence is their spread.", "Tensors have x along a and y in the plane of a and b, and a Born tensor is that of the atom at its site's listed position, with a row for each direction of the field. An element's sites are numbered in the structure's order.", "The structure's stability wasn't tested in HSE06."], "caution": "Some of these results are doubtful; see the notes after them.", "values": {"electronic_permittivity": 6.16, "refractive_index": 2.48, "principal_refractive_indices": [2.462, 2.462, 2.521], "birefringence": 0.059, "reflectance_below_the_gap": 0.181, "electronic_polarisability_Å3_per_formula_unit": 34.7, "electronic_permittivity_tensor": [[6.06, 0, 0], [0, 6.06, 0], [0, 0, 6.36]], "born_charges_e": [{"site": "Mg", "mean": 2.38, "tensor": [[2.51, 0, 0], [0, 2.51, 0], [0, 0, 2.12]]}, {"site": "In", "mean": 2.63, "tensor": [[2.83, 0, 0], [0, 2.83, 0], [0, 0, 2.23]]}, {"site": "Se1", "mean": -2.62, "tensor": [[-2.74, 0, 0], [0, -2.74, 0], [0, 0, -2.36]]}, {"site": "Se2", "mean": -2.0, "tensor": [[-2.42, 0, 0], [0, -2.42, 0], [0, 0, -1.16]]}, {"site": "Se3", "mean": -1.7, "tensor": [[-1.55, 0, 0], [0, -1.55, 0], [0, 0, -2.0]]}]}, "structure": {"cell": {"a": 4.021, "c": 16.431}, "sites": [["Mg", "2d", "1/3", "2/3", 0.0957], ["In", "2d", "1/3", "2/3", 0.6714], ["Se", "1a", 0, 0, 0], ["Se", "2d", "1/3", "2/3", 0.404], ["Se", "2d", "1/3", "2/3", 0.8233]], "relaxed_in": "r²SCAN+rVV10", "starting_structure": "a calculated one, made by putting other elements into a structure from the Materials Project or the Crystallography Open Database and relaxing it with the learned potential PET-OMat"}, "ground_state": {"method": "r²SCAN+rVV10", "program": "dft", "energy_above_hull_meV_per_atom": 11, "magnetic_order": "none"}, "notes_on_the_results": {"notes": ["The field's first k-mesh was too coarse, so HSE06's response is from a finer one.", "Where the gap without exact exchange is narrow or closed, as it is here, HSE06's electronic permittivity can be far off.", "The remaining notes are on the crystal's structure and ground state.", "At its size, the gap in r²SCAN+rVV10 is typically 20 to 40% too narrow, by our tests, and can be under half the real one."]}, "run_times": {"this_property": ["HSE06 single point (9 atoms, 36 k-points): 17 s on 16 vCPUs (Intel Xeon).", "HSE06 DFPT permittivity and Born charges with their ground state (9 atoms, 36 k-points): 13 min on 16 vCPUs (Intel Xeon).", "r²SCAN DFPT permittivity and Born charges with their ground state (9 atoms, 36 k-points): 2.7 min on 4 vCPUs (Intel Xeon).", "r²SCAN DFPT permittivity and Born charges with their ground state (9 atoms, 144 k-points, 288-point k-mesh for the density and further k-points of its own for the field's response): 2.7 min on 4 vCPUs (AMD EPYC 9R45).", "HSE06 DFPT permittivity and Born charges with their ground state (9 atoms, 225 k-points, further k-points of its own for the field's response): 5.4 min on 32 vCPUs (Intel Xeon).", "Together these used 6.7 vCPU-hours."]}}